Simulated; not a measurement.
{"formula": "KSnIO6", "space_group": "P312", "property": "electric field gradients and quadrupole couplings", "method": {"name": "r²SCAN", "program": "dft", "known_error": "In our tests on 74 crystals, 83 quadrupole couplings of various elements lay typically 10% from the measured ones, and within 25% four times in five, though small ones can be far off."}, "notes": ["The gradients are for atoms at rest. Vzz is the tensor's principal value of largest size. A coupling is the size of eQVzz/h, for the isotope's tabulated quadrupole moment Q (Stone, IAEA, INDC(NDS)-0833, 2021).", "Spin–orbit coupling is left out, which can move the gradients at and beside Sn and I. In our tests it moved some heavy elements' by next to nothing, and Bi's in Bi₂Se₃ by over half.", "The remaining notes are on the crystal's structure and ground state.", "The gap in r²SCAN is typically 20 to 30% too narrow, by our tests."], "values": {"sites": {"K": {"Vzz_1e21_V_per_m2": -1.96, "asymmetry": 0.0, "isotope": "39K", "quadrupole_coupling_size_MHz": 2.85, "highest_NQR_line_MHz": 1.43}, "Sn": {"Vzz_1e21_V_per_m2": 6.98, "asymmetry": 0.0}, "I": {"Vzz_1e21_V_per_m2": 2.87, "asymmetry": 0.0, "Vzz_axis": "along c", "isotope": "127I", "quadrupole_coupling_size_MHz": 47.7, "highest_NQR_line_MHz": 14.3}, "O": {"Vzz_1e21_V_per_m2": 13.9, "asymmetry": 0.53, "isotope": "17O", "quadrupole_coupling_size_MHz": 8.62, "highest_NQR_line_MHz": 2.46}}}, "structure": {"cell": {"a": 5.297, "c": 5.941}, "sites": [["K", "1a", 0, 0, 0], ["Sn", "1d", "1/3", "2/3", 0.5], ["I", "1f", "2/3", "1/3", 0.5], ["O", "6l", 0.3924, 0.0254, 0.6834]], "relaxed_in": "r²SCAN", "starting_structure": "a calculated one, made by putting other elements into a structure from the Materials Project or the Crystallography Open Database and relaxing it with the learned potential PET-OMat"}, "ground_state": {"method": "r²SCAN", "program": "dft", "energy_above_hull_meV_per_atom": 28, "magnetic_order": "none"}, "notes_on_the_results": {"notes": ["By Löwdin's projections, I's p orbital along the axis of Vzz holds 0.82 electrons, and the two across it 0.84 each on average. These counts move charge from anions to cations, so they compare only between sites with like neighbours, and to about 0.03 electron. In our tests an imbalance of under 0.2 electron followed the gradient poorly."]}, "run_times": {"this_property": ["r²SCAN single point with electric field gradients (9 atoms, 7×7×7 k-mesh): 18 s on 4 vCPUs (Intel Xeon).", "r²SCAN single point (9 atoms, 7×7×7 k-mesh): 17 s on 4 vCPUs (Intel Xeon).", "Together these used 2.3 vCPU-minutes."]}}